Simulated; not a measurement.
{"formula": "Ag2S", "space_group": "P4/nmm", "property": "Pockels effect", "method": {"name": "the symmetry of the structure as r²SCAN relaxed it, within 0.03 Å", "program": "dft", "known_error": "It is exact for that structure, but the relaxation can lose a weak distortion, and can't find one that the starting structure's symmetry forbids."}, "notes": ["The remaining notes are on the crystal's structure and ground state.", "r²SCAN puts Cu's and Ag's filled d levels too high, so such a compound's gap is typically 0.6 to 1.1 eV too narrow, and can close."], "structure": {"origin_choice": 2, "cell": {"a": 5.816, "c": 4.005}, "sites": [["Ag", "4d", 0, 0, 0], ["S", "2c", 0.25, 0.25, 0.3277]], "relaxed_in": "r²SCAN", "starting_structure": "a calculated one from the Materials Project"}, "values": {"largest_r_pm_per_V": 0.0, "largest_n3r_pm_per_V": 0.0, "largest_n3r_over_the_permittivity_along_the_field_pm_per_V": 0.0}, "ground_state": {"method": "r²SCAN", "program": "dft", "energy_above_hull_meV_per_atom": 15, "magnetic_order": "none"}, "notes_on_the_results": {"notes": ["It is zero, since the crystal has an inversion centre.", "The remaining notes are on the crystal's structure and ground state.", "The crystal's relaxation began in space group P2_1 with 6 atoms in the primitive cell, and ended within 0.03 Å of the higher symmetry of space group P4/nmm.", "The crystal lies 15 meV per atom above another structure of this formula, one from the Materials Project in space group Cmcm."]}}